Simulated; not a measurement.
{"what": "The passage of one Nb atom through monolayer 1H-WS₂ with a vacancy of one W and all its six S neighbours.", "series": ["Metals through monolayer 1H-WS₂ with a vacancy of one W and all its six S neighbours (the metal changes)", "Nb through openings in monolayer 1H-WS₂ (the opening changes)"], "method": "Plane-wave PAW DFT in our DFT code, with a smooth cutoff about 330 eV, Gaussian smearing of 0.01 eV, a dipole correction and a search for lower electronic states at each minimum and top. Structures, and every value that names no other method, are from r²SCAN+rVV10 on Γ alone, at its own lattice constant. The values of HSE06+rVV10, rev-vdW-DF2, RPBE are single points at those structures, and not their own minima or saddles. HSE06's rVV10 has our DFT code's own fitted damping. RPBE has no dispersion. Each value under energies includes the change that r²SCAN+rVV10 gave on a Γ-centred 3×3 k-mesh. The periodic cell is neutral, with one guest, and the sheet free-standing, with no substrate, metal film or field. Energies are static, with no zero-point or thermal terms, and with collinear spin and no spin–orbit coupling.", "search": "The learned potential PET-MAD-S 1.6 proposed the structures: it dropped the atom on up to ten spots of each face (or of one, where they're alike) and put it at 16 random places in the sheet, all within 3.8 Å of the defect's middle, and relaxed 1 way through, of which 1 had its minima relaxed in DFT. The minima and tops given here were then relaxed in r²SCAN+rVV10, with every atom free and the cell fixed, the tops by a climbing elastic band. The atom was also dropped into the widest channel in r²SCAN+rVV10 itself. The path is the lowest over all those hops, which may be joined through copies by symmetry. Hops that looked far lower than the highest weren't climbed. No path was tried on which the atom stays behind in place of one of the sheet's, so a lower route may exist.", "lab_check": "The barriers are unchecked, as we found no measured one for a metal's passage through a known opening. Against related measurements, mostly on supported sheets or bulk crystals, r²SCAN+rVV10 missed two of our marks. Taking a top under the free atom's energy plus 0.3 eV as passable, it gave 4 of 5 reported outcomes (3 of them inferred with DFT's help), but not the only one that was blocked, Au at bilayer silica. For K on graphene it gave a binding 46% (0.46 eV) stronger, and a height just over 7% lower, than those on graphite, against marks of 25% and 7%. It met our marks on 6 bond lengths in graphene's holes (1.2% off on average; 4 are EXAFS fits of N-doped carbon powders) and on adatoms' sites and magnetism (5 of 6 right, but not Co's site).", "known_errors": "The search can miss a lower path or minimum. A second one, with other random starts and twice the effort, moved 5 of 58 random cases' barriers by over 0.1 eV: one down by 0.4 eV (53%), and four up by 8 to 14%. Another learned potential led DFT to a barrier over 0.1 eV lower in 2 of 27 (by 4 to 5%), and to such a deeper minimum in 1 of 28 (by 7% of its binding). Cells about twice as large moved 10 barriers by 0.05 eV on average (1.5% of their mean, but 45% of the smallest), and their binding energies by up to 7%, though the cases that depend most on the k-mesh weren't among them. In 4 cases VASP, on the same structures, differed by up to 0.02 eV in the barrier (at most 8%) and up to 0.13 eV in the binding energy (29% of that one).", "definitions": "A minimum counts if the guest has pulled none of the sheet's atoms from its place and lies within 4.6 Å of the defect's axis, or else only where no other was found. A landing is the lowest such one that an atom dropped from that side relaxed into, which can lie within the sheet, or at which the proposed paths stopped at over 2.1 Å from the middle on that side, if the way from there has the same top. A barrier is the path's top over that landing, so it leaves out the energy to get away again afterwards. The binding energy is the free atom's and the empty sheet's, less that of the deepest minimum that counts, which needn't lie on the path. A height is over the sheet's middle plane, as that lies about the atom. The solid metal is bcc Nb.", "empty_sheet": {"cell": "W26S48", "unstrained_lattice_constant_A": 3.17, "faces_are_alike": true, "widest_straight_channel_radius_to_the_nuclei_A": 3.11, "cell_moment_muB": {"r²SCAN+rVV10": 4.0, "HSE06+rVV10": 4.0, "rev-vdW-DF2": 2.0, "RPBE": 4.0}, "highest_filled_and_lowest_empty_level_from_the_upper_vacuum_eV": {"r²SCAN+rVV10": [-5.6, -5.21], "HSE06+rVV10": [-5.9, -5.0]}, "about": "This is the lowest form that was found from starts near the plain cut. One whose atoms have hopped to other sites could be lower.", "largest_move_as_the_opening_relaxed_A": 0.34}, "free_atom_moment_muB": {"r²SCAN+rVV10": 5.0, "HSE06+rVV10": 5.0, "rev-vdW-DF2": 5.0, "RPBE": 5.0}, "outcome": "In r²SCAN+rVV10 the opening holds the atom 6.2 eV more tightly than the perfect sheet does, not counting the sheet's own gain, so getting away costs more than passing.", "energies": {"barrier_from_above_eV": {"r²SCAN+rVV10": 0.32, "HSE06+rVV10": 0.22, "rev-vdW-DF2": 0.25, "RPBE": 0.36}, "top_over_the_free_atom_eV": {"r²SCAN+rVV10": -8.29, "HSE06+rVV10": -8.21, "rev-vdW-DF2": -8.98, "RPBE": -8.09}, "top_over_the_solid_metal_eV": {"r²SCAN+rVV10": -1.53}, "deepest_minimum_over_an_adatom_on_the_perfect_sheet_eV": {"r²SCAN+rVV10": -6.55, "HSE06+rVV10": -6.33, "rev-vdW-DF2": -6.82, "RPBE": -6.85}, "top_over_an_adatom_on_the_perfect_sheet_eV": {"r²SCAN+rVV10": -6.23, "HSE06+rVV10": -6.11, "rev-vdW-DF2": -6.57, "RPBE": -6.49}}, "rates": {"about": "log₁₀ of the passages a second of an atom at the upper landing, by Arrhenius's law with an assumed, and not calculated, attempt frequency of 10¹³ per second. It leaves out getting away on the far side, and the atom's leaving by easier ways.", "at_100_C": {"r²SCAN+rVV10": 8.7, "HSE06+rVV10": 10.0, "rev-vdW-DF2": 9.6, "RPBE": 8.1, "spread_in_decades": 1.9}, "at_400_C": {"r²SCAN+rVV10": 10.6, "HSE06+rVV10": 11.4, "rev-vdW-DF2": 11.1, "RPBE": 10.3, "spread_in_decades": 1.0}}, "landing_from_above": {"height_A": 0.59, "nearest_neighbours_A": {"S": [2.44], "W": [2.89, 2.89, 3.03, 3.03, 3.12, 3.12]}, "guest_hirshfeld_moment_muB": 0.07, "guest_bader_charge_e": 1.05, "sheet_bonds_opened": ["S–W from 2.52 to 3.79 Å"], "largest_move_of_a_sheet_atom_A": 1.21, "cell_moment_muB": {"r²SCAN+rVV10": 1.0, "HSE06+rVV10": 1.0, "rev-vdW-DF2": 1.0, "RPBE": 1.0}, "highest_filled_and_lowest_empty_level_from_the_upper_vacuum_eV": {"r²SCAN+rVV10": [-5.72, -5.24], "HSE06+rVV10": [-5.99, -5.12]}}, "top_of_the_path": {"height_A": 0.43, "nearest_neighbours_A": {"W": [2.93, 2.93, 3.0, 3.0, 3.06, 3.06]}, "guest_hirshfeld_moment_muB": 0.25, "guest_bader_charge_e": 0.87, "largest_move_of_a_sheet_atom_A": 0.22, "cell_moment_muB": {"r²SCAN+rVV10": 1.0, "HSE06+rVV10": 1.0, "rev-vdW-DF2": 1.0, "RPBE": 1.0}, "highest_filled_and_lowest_empty_level_from_the_upper_vacuum_eV": {"r²SCAN+rVV10": [-5.71, -5.51], "HSE06+rVV10": [-5.97, -5.45]}, "energy_of_bending_the_sheet_alone_eV": 0.78}, "path": {"about": "From above to below, in r²SCAN+rVV10, without the finer mesh. Energies count from the landing from above, and the images' include the smearing's entropy.", "steps": [{"minimum_eV": 0.0, "height_A": 0.59, "nearest_neighbours_A": {"S": [2.44], "W": [2.89, 2.89, 3.03, 3.03, 3.12, 3.12]}}, {"hop": "climbed", "top_eV": 0.34, "images_height_A": [0.59, 0.66, 0.43, -0.54, -0.59], "images_eV": [0.0, 0.23, 0.34, 0.34, 0.0], "images_cell_moment_muB": [1.0, 1.0, 1.0, 1.0, 1.0]}, {"minimum_eV": 0.0, "height_A": -0.59, "nearest_neighbours_A": {"S": [2.44], "W": [2.89, 2.89, 3.03, 3.03, 3.12, 3.12]}}], "crosses_this_far_from_the_axis_A": 0.1, "higher_paths_tops_eV": [0.66]}, "structures": {"about": "Cartesian positions in Å, from r²SCAN+rVV10, of the guest and of 24 of the sheet's atoms about its way.", "cell": [[14.265, 8.236, 0.0], [-14.265, 8.236, 0.0], [0.0, 0.0, 17.0]], "empty": ["W 3.11 -0.20 0.00", "S 4.69 -0.93 1.57", "S 4.69 -0.93 -1.57", "S -2.88 1.66 1.50", "S -2.88 1.66 -1.50", "W -1.35 2.82 0.00", "S -1.54 4.54 1.58", "S -1.54 4.54 -1.58", "W 1.37 2.82 0.00", "S 2.90 1.68 1.51", "S 2.90 1.68 -1.51", "S 1.55 4.55 1.58", "S 1.55 4.55 -1.58", "W -1.76 -2.60 0.00", "S -0.01 -3.35 1.51", "S -0.01 -3.35 -1.51", "W 1.73 -2.59 0.00", "S 3.15 -3.60 1.57", "S 3.15 -3.60 -1.57", "S -3.16 -3.61 1.58", "S -3.16 -3.61 -1.58", "S -4.70 -0.94 1.58", "S -4.70 -0.94 -1.58", "W -3.11 -0.24 0.00"], "landing_from_above": ["Nb 0.09 0.05 0.62", "W 2.91 -0.16 0.03", "S 4.62 -0.85 1.55", "S 4.62 -0.89 -1.55", "S -2.84 1.66 1.56", "S -2.95 1.72 -1.58", "W -1.35 2.64 -0.04", "S -1.52 4.45 1.53", "S -1.52 4.48 -1.58", "W 1.31 2.60 0.03", "S 1.90 1.10 1.88", "S 2.92 1.69 -1.46", "S 1.57 4.42 1.55", "S 1.54 4.45 -1.55", "W -1.58 -2.51 -0.03", "S 0.02 -3.29 1.56", "S 0.01 -3.41 -1.58", "W 1.61 -2.49 -0.04", "S 3.09 -3.54 1.53", "S 3.12 -3.55 -1.58", "S -3.07 -3.55 1.53", "S -3.08 -3.56 -1.57", "S -4.61 -0.88 1.53", "S -4.63 -0.88 -1.57", "W -2.96 -0.11 -0.03"], "top_of_the_path": ["Nb 0.08 0.04 0.43", "W 2.96 -0.14 -0.03", "S 4.62 -0.89 1.53", "S 4.64 -0.90 -1.57", "S -2.93 1.70 1.57", "S -2.95 1.71 -1.55", "W -1.38 2.63 0.00", "S -1.54 4.46 1.55", "S -1.54 4.46 -1.56", "W 1.36 2.63 -0.03", "S 2.83 1.64 1.56", "S 2.93 1.69 -1.58", "S 1.54 4.45 1.53", "S 1.54 4.47 -1.57", "W -1.56 -2.51 0.01", "S 0.01 -3.38 1.57", "S 0.01 -3.41 -1.55", "W 1.59 -2.51 0.00", "S 3.09 -3.56 1.55", "S 3.09 -3.57 -1.56", "S -3.07 -3.56 1.56", "S -3.07 -3.55 -1.54", "S -4.62 -0.88 1.56", "S -4.61 -0.88 -1.54", "W -2.95 -0.10 0.01"]}, "run_times": ["relaxation with r²SCAN+rVV10 in our DFT code (3 atoms): 5 s on 8 vCPUs (AMD EPYC).", "starting structures, relaxed by the learned potential PET-MAD-S 1.6 (74 atoms): 61 s on 4 vCPUs (AMD EPYC).", "r²SCAN+rVV10 relaxations in our DFT code, with searches for lower electronic states, 24 runs (74 to 75 atoms): 188 to 1,400 s each on 16 vCPUs (AMD EPYC, Intel Xeon).", "a search for resting places and paths, by the learned potential PET-MAD-S 1.6 (75 atoms): 297 s on 8 vCPUs (AMD EPYC).", "r²SCAN+rVV10 climbing elastic band in our DFT code, with a search for lower electronic states at its top, 2 runs (75 atoms): 1,223 to 4,851 s each on 16 vCPUs (Intel Xeon).", "single points in our DFT code, with searches for lower electronic states, by r²SCAN+rVV10, rev-vdW-DF2, RPBE, 4 runs (1 to 75 atoms): 87 to 2,707 s each on 16 vCPUs (AMD EPYC, Intel Xeon).", "HSE06+rVV10 single point in our DFT code, started from r²SCAN+rVV10's, with searches for lower electronic states, 2 runs (75 atoms): 27 to 65 s each on one H100.", "single points in our DFT code, with searches for lower electronic states, by r²SCAN+rVV10 (74 atoms): 165 s on 16 vCPUs (AMD EPYC).", "HSE06+rVV10 single point in our DFT code, started from r²SCAN+rVV10's, with searches for lower electronic states, 2 runs (1 to 74 atoms): 16 to 67 s each on one H200.", "r²SCAN+rVV10 relaxation of the solid metal in our DFT code (1 atoms): 13 s on 8 vCPUs (AMD EPYC)."]}